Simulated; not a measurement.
{"formula": "Ba4Bi3O10", "space_group": "I4/mmm", "property": "electric field gradients and quadrupole couplings", "method": {"name": "r²SCAN", "program": "dft", "known_error": "In our tests on 74 crystals, 83 quadrupole couplings of various elements lay typically 10% from the measured ones, and within 25% four times in five, though small ones can be far off."}, "notes": ["The gradients are for atoms at rest. Vzz is the tensor's principal value of largest size. A coupling is the size of eQVzz/h, for the isotope's tabulated quadrupole moment Q (Stone, IAEA, INDC(NDS)-0833, 2021, and for Bi arXiv:2503.19488). A site's number counts its element's sites in the structure's order. The gradients are calculated with harder PAW data than usual, which can change the gradients at elements other than Bi by about a tenth.", "Spin–orbit coupling is left out, which can move the gradients at and beside Bi. In our tests it moved some heavy elements' by next to nothing, and Bi's in Bi₂Se₃ by over half."], "caution": "Some of these results are doubtful; see the notes after them.", "values": {"sites": {"Ba1": {"Vzz_1e21_V_per_m2": -10.5, "asymmetry": 0.0, "isotope": "137Ba", "quadrupole_coupling_size_MHz": 59.8, "highest_NQR_line_MHz": 29.9}, "Ba2": {"Vzz_1e21_V_per_m2": 1.27, "asymmetry": 0.0, "isotope": "137Ba", "quadrupole_coupling_size_MHz": 7.27, "highest_NQR_line_MHz": 3.63}, "Bi1": {"Vzz_1e21_V_per_m2": -5.3, "asymmetry": 0.0, "Vzz_axis": "along c (towards a neighbouring O)", "isotope": "209Bi", "quadrupole_coupling_size_MHz": 54.1, "highest_NQR_line_MHz": 9.01}, "Bi2": {"Vzz_1e21_V_per_m2": -7.79, "asymmetry": 0.0, "Vzz_axis": "along c (towards a neighbouring O)", "isotope": "209Bi", "quadrupole_coupling_size_MHz": 79.5, "highest_NQR_line_MHz": 13.3}, "O1": {"Vzz_1e21_V_per_m2": 10.4, "asymmetry": 0.04, "isotope": "17O", "quadrupole_coupling_size_MHz": 6.41, "highest_NQR_line_MHz": 1.92}, "O2": {"Vzz_1e21_V_per_m2": 10.9, "asymmetry": 0.0, "isotope": "17O", "quadrupole_coupling_size_MHz": 6.76, "highest_NQR_line_MHz": 2.03}, "O3": {"Vzz_1e21_V_per_m2": 5.03, "asymmetry": 0.0, "isotope": "17O", "quadrupole_coupling_size_MHz": 3.12, "highest_NQR_line_MHz": 0.935}, "O4": {"Vzz_1e21_V_per_m2": 10.9, "asymmetry": 0.04, "isotope": "17O", "quadrupole_coupling_size_MHz": 6.74, "highest_NQR_line_MHz": 2.02}}}, "structure": {"cell": {"a": 4.373, "c": 30.909}, "sites": [["Ba", "4e", 0, 0, 0.296], ["Ba", "4e", 0, 0, 0.4306], ["Bi", "2a", 0, 0, 0], ["Bi", "4e", 0, 0, 0.1427], ["O", "4c", 0, 0.5, 0], ["O", "4e", 0, 0, 0.0706], ["O", "4e", 0, 0, 0.2138], ["O", "8g", 0, 0.5, 0.1414]], "relaxed_in": "r²SCAN", "starting_structure": "a calculated one from the Alexandria database"}, "ground_state": {"method": "r²SCAN", "program": "dft", "energy_above_hull_meV_per_atom": 22, "magnetic_order": "none"}, "notes_on_the_results": {"notes": ["At Bi1, a coarser mesh of k-points changes the gradient by 10%.", "By Löwdin's projections, Bi1's p orbital along the axis of Vzz holds 0.56 electrons, and the two across it 0.56 each on average; Bi2's p orbital along the axis of Vzz holds 0.58 electrons, and the two across it 0.56 each on average. These counts move charge from anions to cations, so they compare only between sites with like neighbours, and to about 0.03 electron. In our tests an imbalance of under 0.2 electron followed the gradient poorly.", "At Ba1, Ba2, O1, O2, O3 and O4, a coarser mesh of k-points may change the gradient by up to a quarter, or by 0.04 × 10²¹ V/m² where it is small.", "The remaining notes are on the crystal's structure and ground state.", "Another structure of this formula, one built by analogy with a form of Ba₄Sn₃O₁₀, in space group P-1, lies 22 meV per atom below the crystal.", "By the formula's charges, its Bi has a partly filled s shell, so in the real crystal those ions may split into two valences and open a gap. In our tests BaBiO₃, SrBiO₃ and BiO₂ were metals with one Bi site, but had gaps in lower forms with two."]}, "run_times": {"this_property": ["r²SCAN single point with electric field gradients (17 atoms, 675 k-points, 800 eV cutoff): 31 s on 16 vCPUs (AMD EPYC).", "r²SCAN single point with electric field gradients (17 atoms, 288 k-points, 800 eV cutoff): 61 s on 4 vCPUs (AMD EPYC).", "r²SCAN single point (17 atoms, 288 k-points): 30 s on 4 vCPUs (AMD EPYC).", "Together these used 14 vCPU-minutes."]}}